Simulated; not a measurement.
{"material": "GaN with Gd on 33.3% of the cation sites, as a (0001) film at -3% biaxial strain", "wanted": "its permittivity, stiffness and piezoelectric constants", "series": ["GaN with 16 X on cation sites, in a cell of 48 formula units, as a film at -3% strain: the element X changes", "GaN with n Gd on cation sites, in a cell of 48 formula units, as a film at -3% strain: the number n changes", "GaN with 16 Gd on cation sites, in a cell of 48 formula units, as a film: the strain changes"], "method": "Plane-wave PAW DFT in our DFT code, at 0 K, in a neutral periodic cell of 48 formula units, Ga32Gd16N48, with a smooth cutoff centred at 570 eV (510 in HSE06). Structures were searched with the learned potential PET-MAD, and relaxed on the forces of r²SCAN+rVV10. The cations are in one fixed quasi-random arrangement. The film is a bulk cell with no surfaces, whose plane is held at this strain from the same composition's stress-free wurtzite phase (positive is tensile). Its height is free. The 4f shell of Gd is held in the core. Values in r²SCAN, PBEsol and LDA are each relaxed again in that functional, on its own lattice. Gaps are between the last filled and the first empty level on four k-points that include Γ, after a search for lower electronic states, and HSE06's are on the r²SCAN+rVV10 structures. Optical permittivities and Born charges are by perturbation theory, on k-points that our DFT code refines. The ions' harmonic response, the stiffness and the Berry phases are by finite differences on a shifted 2×2×2 k-mesh.", "definitions": "Permittivities are relative and at fixed strain, stiffnesses are at fixed field, and piezoelectric constants are the proper ones. All are those of one domain, with no part from moving walls, hopping defects or a change of phase. Axis 3 is c, from a cation to the anion that it bonds along c, and the tensors are averaged about it. d33f = e33/C33 and e31f = e31 − e33·C13/C33 are a clamped film's, kt² = e33²/(e33² + ε₀·ε33·C33), and the sound speed is the longitudinal one at open circuit. Stiffnesses are the slopes of the stress in the strained state, and C13 is that of σ3. The effective polar frequency is that at which one vibration with all the Born charges' strength would give the ions' part of the permittivity. The shifts are means along axis 3, for a field or a strain along it, and linearity is tested only there. Coordinations are Hoppe's effective ones.", "known_errors": ["Mean errors of r²SCAN+rVV10 against measurements at room temperature, with marks that were set beforehand: undoped wurtzites' stiffness, 5% on 15 values (mark 10%); undoped wurtzites' piezoelectric constants, 17% on 6 values (mark 20%); undoped wurtzites' static permittivity, 8% on 5 values (mark 15%); d33 in wurtzite alloys other than AlScN, 57% on 4 values (mark 30%), which misses; their gain in d33, 37% on 6 changes with doping (mark 50%); wurtzites' optical permittivity, 12% on 11 values (mark 10%) and 37% on 5 changes with doping (mark 50%), which misses.", "For GaN alone, the sizes were off by these amounts: static permittivity +0 to +1% (2 values); stiffness −2 to +5% (5 values); optical permittivity +1% (1 value).", "Most alloys' measured values are films' or resonators', and laboratories differ by up to about half, so that error may not all be the method's. Strained films, GaN's piezoelectric constants and hosts other than AlN, GaN and ZnO weren't checked against measurements.", "Against denser k-meshes, in three alloys, the semilocal permittivities, stiffnesses and e33 moved by 0.2% at most, and the shears' e by under 2%.", "In 8 polar cells VASP, along our DFT code's patterns of shifts, differed on average by 12.6% in the ions' part of ε33, 1.2% in e33 and 0.3% in C33.", "In 12 nitride alloys, the standard deviation between two or three quasi-random arrangements was 0 to 8% in e33, 1 to 12% in d33f and 0 to 5% in ε33."], "phases": {"wurtzite": {"static_permittivity_33": {"r²SCAN+rVV10": 13.64, "r²SCAN": 13.72, "PBEsol": 14.31, "LDA": 13.95}, "static_permittivity_11": {"r²SCAN+rVV10": 12.22, "r²SCAN": 12.11, "PBEsol": 12.73, "LDA": 12.6}, "optical_permittivity_33": {"r²SCAN+rVV10": 6.34, "r²SCAN": 6.31, "PBEsol": 6.92, "LDA": 6.83}, "optical_permittivity_11": {"r²SCAN+rVV10": 6.25, "r²SCAN": 6.2, "PBEsol": 6.82, "LDA": 6.75}, "e33_C_per_m2": {"r²SCAN+rVV10": 0.68, "r²SCAN": 0.63, "PBEsol": 0.7, "LDA": 0.73}, "e31_C_per_m2": {"r²SCAN+rVV10": -0.83, "r²SCAN": -0.77, "PBEsol": -0.77, "LDA": -0.84}, "e15_C_per_m2": {"r²SCAN+rVV10": -0.73, "r²SCAN": -0.68, "PBEsol": -0.68, "LDA": -0.73}, "d33f_pm_per_V": {"r²SCAN+rVV10": 2.52, "r²SCAN": 2.38, "PBEsol": 2.71, "LDA": 2.64}, "e31f_C_per_m2": {"r²SCAN+rVV10": -1.14, "r²SCAN": -1.05, "PBEsol": -1.09, "LDA": -1.18}, "thickness_coupling_kt2_percent": {"r²SCAN+rVV10": 1.4, "r²SCAN": 1.2, "PBEsol": 1.5, "LDA": 1.5}, "C33_GPa": {"r²SCAN+rVV10": 272, "r²SCAN": 267, "PBEsol": 257, "LDA": 276}, "C11_GPa": {"r²SCAN+rVV10": 222, "r²SCAN": 226, "PBEsol": 215, "LDA": 221}, "C12_GPa": {"r²SCAN+rVV10": 124, "r²SCAN": 124, "PBEsol": 119, "LDA": 125}, "C13_GPa": {"r²SCAN+rVV10": 123, "r²SCAN": 119, "PBEsol": 117, "LDA": 127}, "C44_GPa": {"r²SCAN+rVV10": 35, "r²SCAN": 37, "PBEsol": 35, "LDA": 36}, "sound_speed_along_c_km_per_s": {"r²SCAN+rVV10": 6.19, "r²SCAN": 6.15, "PBEsol": 6.02, "LDA": 6.15}, "gap_eV": {"r²SCAN+rVV10": 2.15, "r²SCAN": 2.16, "PBEsol": 1.74, "LDA": 1.88, "HSE06": 2.94}, "lattice_constants_A": {"r²SCAN+rVV10": [3.302, 5.518], "r²SCAN": [3.311, 5.532], "PBEsol": [3.303, 5.514], "LDA": [3.272, 5.465]}, "what_explains_them_in_r²SCAN+rVV10": {"c_over_a": 1.671, "mean_u": 0.3738, "least_and_most_buckling_of_a_column_A": [0.42, 0.89], "volume_per_cation_site_A3": 26.06, "density_g_per_cm3": 7.196, "by_element": {"Ga": {"coordination": 4.0, "bond_A": 1.955, "bader_charge_e": 1.62, "born_charge_11_33_e": [2.68, 2.82], "shift_against_N_pm_per_MV_per_cm": 0.29, "shift_against_N_pm_per_percent_of_strain": 0.34}, "Gd": {"coordination": 4.0, "bond_A": 2.246, "bader_charge_e": 1.86, "born_charge_11_33_e": [3.3, 3.39], "shift_against_N_pm_per_MV_per_cm": 0.45, "shift_against_N_pm_per_percent_of_strain": 1.98}, "N": {"coordination": 3.5, "bond_A": 2.001, "bader_charge_e": -1.7, "born_charge_11_33_e": [-2.89, -3.01]}}, "mean_stress_in_the_plane_GPa": -6.8, "effective_polar_frequency_11_33_per_cm": [468, 441], "ions'_part_of_the_permittivity_33": {"linear": 7.3, "between fields of ±1 MV/cm": 7.3}, "with_the_ions_clamped": {"e33_C_per_m2": -1.02, "C33_GPa": 362}, "ions'_part_of_e33_C_per_m2": {"linear": 1.71, "between strains of ±0.5%": 1.71}}}}, "changes": {"from": "GaN with Gd on 33.3% of the cation sites, as a (0001) film at 0% biaxial strain", "the wurtzite phase's static permittivity along c": {"r²SCAN+rVV10": -1.36, "r²SCAN": -1.43, "PBEsol": -1.48, "LDA": -1.35, "methods_agree_on_the_sign": "yes"}, "the wurtzite phase's e33, in C/m²": {"r²SCAN+rVV10": -0.91, "r²SCAN": -0.89, "PBEsol": -0.92, "LDA": -0.96, "methods_agree_on_the_sign": "yes"}, "the wurtzite phase's d33 with its plane clamped, in pm/V": {"r²SCAN+rVV10": -4.56, "r²SCAN": -4.45, "PBEsol": -5.01, "LDA": -4.92, "methods_agree_on_the_sign": "yes"}, "the wurtzite phase's thickness coupling kt², in %": {"r²SCAN+rVV10": -6.4, "r²SCAN": -6.0, "PBEsol": -6.7, "LDA": -7.1, "methods_agree_on_the_sign": "yes"}, "the wurtzite phase's C33, in GPa": {"r²SCAN+rVV10": 48, "r²SCAN": 45, "PBEsol": 47, "LDA": 52, "methods_agree_on_the_sign": "yes"}}, "r²SCAN+rVV10_structure_of_the_wurtzite_phase": {"cell_A": [[9.906, 0.0, 0.0], [0.0, 11.439, 0.0], [0.0, 0.0, 11.037]], "fractional_positions": {"Ga": "0.9976 0.0144 0.9891; 0.1678 0.2416 0.9976; 0.9985 0.1572 0.2401; 0.9961 0.0130 0.5005; 0.1512 0.2578 0.5023; 0.9927 0.1703 0.7458; 0.1634 0.4133 0.7503; 0.9934 0.6706 0.2707; 0.1609 0.9300 0.2650; 0.9920 0.4981 0.5185; 0.9908 0.6680 0.7454; 0.1557 0.9175 0.7475; 0.3341 0.1722 0.2599; 0.5071 0.4089 0.2525; 0.5200 0.2526 0.4866; 0.3249 0.4933 0.0122; 0.4925 0.7457 0.9907; 0.5199 0.9250 0.2576; 0.5180 0.7494 0.5031; 0.5074 0.9096 0.7353; 0.8272 0.2443 0.9826; 0.6786 0.1588 0.2610; 0.6842 0.9948 0.4967; 0.8367 0.2489 0.5044; 0.6742 0.1599 0.7315; 0.8319 0.4134 0.7417; 0.6470 0.5010 0.9927; 0.8481 0.9207 0.2568; 0.6860 0.5033 0.5053; 0.8348 0.7531 0.5105; 0.6702 0.6694 0.7350; 0.8405 0.9229 0.7397", "Gd": "0.1515 0.4028 0.2539; 0.9850 0.4846 0.9850; 0.1203 0.7619 0.0268; 0.1658 0.7567 0.4916; 0.3326 0.9863 0.0183; 0.5094 0.2549 0.0180; 0.3528 0.0127 0.4807; 0.3269 0.1592 0.7450; 0.5179 0.4099 0.7531; 0.3491 0.6713 0.2298; 0.3473 0.4884 0.4963; 0.3342 0.6737 0.7732; 0.6676 0.9995 0.9971; 0.8174 0.4088 0.2581; 0.8033 0.7514 0.9860; 0.6755 0.6787 0.2582", "N": "0.0042 0.9991 0.1781; 0.1667 0.2208 0.1748; 0.9948 0.1723 0.4278; 0.1434 0.4189 0.4542; 0.9996 0.0095 0.6808; 0.1424 0.2571 0.6793; 0.9987 0.1759 0.9285; 0.1818 0.4008 0.9341; 0.9864 0.5220 0.1866; 0.1543 0.7628 0.2376; 0.9772 0.6542 0.4467; 0.1519 0.9442 0.4355; 0.9981 0.4995 0.7014; 0.1468 0.7555 0.7000; 0.9775 0.6609 0.9175; 0.1488 0.9306 0.9248; 0.3432 0.0027 0.2340; 0.5109 0.2402 0.2211; 0.3301 0.2099 0.4354; 0.5458 0.4111 0.4262; 0.3305 0.9724 0.6842; 0.5156 0.2322 0.6612; 0.3304 0.1641 0.9477; 0.4826 0.4291 0.9494; 0.3423 0.4751 0.1931; 0.5219 0.7862 0.1579; 0.3629 0.6736 0.4358; 0.5381 0.9030 0.4302; 0.3235 0.4930 0.6981; 0.5166 0.7522 0.6755; 0.3165 0.6647 0.9906; 0.4996 0.8950 0.9097; 0.6830 0.0022 0.2064; 0.8348 0.2309 0.1672; 0.6803 0.1602 0.4390; 0.8400 0.4116 0.4620; 0.6730 0.9962 0.6779; 0.8334 0.2489 0.6826; 0.6728 0.1700 0.9072; 0.7913 0.4029 0.9201; 0.6459 0.5025 0.1690; 0.8603 0.7653 0.1877; 0.6795 0.6657 0.4593; 0.8469 0.9154 0.4403; 0.6900 0.5116 0.6780; 0.8339 0.7575 0.6904; 0.6269 0.6498 0.9104; 0.8507 0.9297 0.9161"}}, "run_times": ["one phase's search with PET-MAD, and its r²SCAN+rVV10 relaxations in our DFT code, 2 runs (96 atoms): 214 to 396 s each on 4 vCPUs (AMD EPYC).", "one phase's r²SCAN+rVV10 relaxations in our DFT code as a clamped film, with starts and steps from PET-MAD (96 atoms): 237 s on 8 vCPUs (Intel Xeon).", "r²SCAN+rVV10 relaxations and responses to fields and strains, for 1 phase, in our DFT code (96 atoms): 8,712 s on 16 vCPUs (Intel Xeon).", "the phases relaxed again in r²SCAN, in our DFT code, with steps from PET-MAD (96 atoms): 177 s on 8 vCPUs (Intel Xeon).", "r²SCAN relaxations and responses to fields and strains, for 1 phase, in our DFT code (96 atoms): 2,240 s on 16 vCPUs (AMD EPYC).", "the phases relaxed again in PBEsol, in our DFT code, with steps from PET-MAD (96 atoms): 158 s on 8 vCPUs (Intel Xeon).", "PBEsol relaxations and responses to fields and strains, for 1 phase, in our DFT code (96 atoms): 4,449 s on 16 vCPUs (Intel Xeon).", "the phases relaxed again in LDA, in our DFT code, with steps from PET-MAD (96 atoms): 83 s on 8 vCPUs (Intel Xeon).", "LDA relaxations and responses to fields and strains, for 1 phase, in our DFT code (96 atoms): 3,873 s on 16 vCPUs (Intel Xeon).", "HSE06 single points in our DFT code, with a search for lower electronic states (96 atoms): 192 s on 16 vCPUs (AMD EPYC)."]}